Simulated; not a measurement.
{"formula": "Ca2Rh4Ga3Ge", "space_group": "P-4m2", "property": "orbital make-up of the electronic states", "method": {"name": "r²SCAN, with Löwdin's projections of the states", "program": "our DFT code", "known_error": "In our tests on 61 crystals, our DFT code and VASP agreed within 0.05 eV on a centre and 1 point on a share nine times in ten, but another choice of orbitals often changes a share by 10 to 60% of itself, and typically moves a centre by 0.1 eV, or by 0.3 for an early metal's d and 0.7 for a metal's p."}, "notes": ["Our DFT code projects the states on free atoms' orbitals, made orthogonal by Löwdin's method, and our own script averages over energy, so counts and shares are approximate.", "A shell's centre is the mean energy of the middle 80% of its filled states, over all its element's atoms, and its marks are the means around their 10% and 90% points. Its count includes its share of the bonds, so a formally empty shell has one too.", "Energies are from the Fermi level, and states are counted down to −12 eV, or −17 for Ga 4s, Ga 4p, Ge 4s and Ge 4p. A shell may have gaps between its marks, so its centre is a mean and needn't be a level. Weight in a distant band can pull a mark far out, and the centre too.", "Densities of states are of both spins, and are converged to about 5%, except beside narrow peaks and in dips. Those at the Fermi level are averaged over about 0.1 eV, so beside a steep edge they take in its tail.", "The rest of the states lies in shells that aren't named, such as most elements' outer s, or in no orbital, as between the atoms. Most metals' empty p shells aren't projected on, so their neighbours' counts and shares take in part of that weight.", "The empty d shell of Ca is projected on for the shares, and not for the counts.", "The d shell of Ca is wide enough to take in part of the neighbours' states, so its weight at the Fermi level can be too high."], "values": {"filled_shells": {"Rh 4d": {"electrons_per_atom": 8.5, "centre_eV": -2.47, "lower_mark_eV": -4.3, "upper_mark_eV": -1.2}, "Ga 4s": {"electrons_per_atom": 1.3, "centre_eV": -6.85, "lower_mark_eV": -8.1, "upper_mark_eV": -3.1}, "Ga 4p": {"electrons_per_atom": 2.2, "centre_eV": -3.0, "lower_mark_eV": -5.4, "upper_mark_eV": -0.7}, "Ge 4s": {"electrons_per_atom": 1.4, "centre_eV": -9.18, "lower_mark_eV": -10.4, "upper_mark_eV": -4.1}, "Ge 4p": {"electrons_per_atom": 2.8, "centre_eV": -3.6, "lower_mark_eV": -6.3, "upper_mark_eV": -0.8}}, "states_at_the_fermi_level_per_eV_per_atom": 0.38, "mean_states_per_eV_per_atom_in_ranges_from_the_fermi_level": {"−1.5 to 0 eV": 0.57, "−0.3 to 0 eV": 0.36, "0 to 0.3 eV": 0.44, "0 to 1.5 eV": 0.44}, "shares_at_the_fermi_level_percent": {"Rh 4d": 39, "Ga 4p": 25, "Ge 4p": 11, "Ca 3d": 11, "Ga 4s": 4, "Ge 4s": 1, "the rest": 8}, "states_at_the_fermi_level_per_eV_per_atom_of_its_element": {"Ca 3d": 0.21, "Rh 4d": 0.37, "Ga 4s": 0.055, "Ga 4p": 0.32, "Ge 4s": 0.053, "Ge 4p": 0.43}}, "structure": {"cell": {"a": 4.327, "c": 9.646}, "sites": [["Ca", "2g", 0, 0.5, 0.2372], ["Rh", "1a", 0, 0, 0], ["Rh", "1b", 0.5, 0.5, 0], ["Rh", "2g", 0, 0.5, 0.6216], ["Ga", "1c", 0.5, 0.5, 0.5], ["Ga", "2g", 0, 0.5, 0.8775], ["Ge", "1d", 0, 0, 0.5]], "relaxed_in": "r²SCAN", "starting_structure": "a calculated one from the Alexandria database"}, "ground_state": {"method": "r²SCAN", "program": "our DFT code", "energy_above_hull_meV_per_atom": 51, "magnetic_order": "none"}, "notes_on_the_results": {"notes": ["Within 1.5 eV of the Fermi level the density of states, per eV and atom and averaged over about 0.1 eV, is highest (1.25) at the lower end of that range. Within 1.5 eV of the Fermi level it is lowest (0.30) at +0.60 eV."]}, "run_times": {"this_property": ["Our DFT code, r²SCAN single point with density of states, 2 runs (10 atoms, 256 k-points, 1,575-point k-mesh for the density of states): 26 to 29 s each on 16 vCPUs (AMD EPYC).", "Of these, the runs added for the analysis of the shells (methods run: r²SCAN) used 6.9 vCPU-minutes.", "Of these, the runs added for the analysis of the Fermi level (methods run: r²SCAN) used 7.7 vCPU-minutes.", "A calculation may also rest on runs that weren't added for it."]}}